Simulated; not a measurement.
{"title": "Al (adatom) + Ga (top layer) → Al (top layer) + Ga (adatom), on GaAs(110), with its path", "sort": "an adatom's exchange into the top layer", "process": "epitaxy on GaAs from the vapour, or its doping, pretreatment or contamination", "equation": "Al (adatom) + Ga (top layer) → Al (top layer) + Ga (adatom)", "surface": "GaAs(110): unreconstructed, and the face of cleavage rather than the usual one of growth. It is clean. Before the step it holds one adatom, in the lowest place that was found outside the top layer. The displaced atom ends wherever the lowest path that was found leaves it, which needn't be its own lowest place.", "series": [{"series": "an adatom's exchange into the top layer, as the dopant changes (its sublattice: cation sites; crystal: GaAs; face: (110); cover: none)", "what_changes": "the dopant", "here": "Al"}, {"series": "an adatom's exchange into the top layer, as the crystal changes (dopant: Al; its sublattice: cation sites; face: (110); cover: none)", "what_changes": "the crystal", "here": "GaAs"}], "method": {"slab": "The slab has 5 atomic layers, and was built at the bulk's r²SCAN+rVV10 lattice constants. Its lowest layer is held, as is the underside's ending of H. The top's reconstruction and cover were chosen, and weren't tested against others. For this record DFT relaxed all but the 24 held atoms of the slab's 73 (AlGa₃₀As₃₀H₁₂), in a periodic cell of 11.98 by 11.30 Å at 90° (1.35 nm²) that is 22.5 Å high.", "dft": "Plane-wave PAW DFT in our DFT code, with a cutoff of 510 eV (around which the plane waves fade out), a 2×2 mesh of k-points shifted from Γ by 0.5 and 0.5 of a step, Gaussian smearing of 0.02 eV and a dipole correction. Structures were converged on r²SCAN+rVV10's own forces, to 0.03 eV/Å unless a doubt says otherwise, by our optimiser, in which a learned potential only chooses the next point. Each energy is then a single point with a search for lower electronic states, magnetic ones included. The values in HSE06-D3(BJ), rev-vdW-DF2 and RPBE are such single points on r²SCAN+rVV10's structures, and not those methods' own minima or saddles. RPBE has no dispersion term, so can put a state that dispersion binds, as it does a large adsorbed molecule, far too high.", "search": "Paths were searched with the potential PET-MAD (PET-MAD-S 1.6, learned from r²SCAN without spin), with D3(BJ) added. It relaxed 30 chains of images to 6 given ends, and found 30 paths, repeats included. 4 of the lowest paths were then tried in DFT. The record gives one that runs downhill from the gas if there is one, and otherwise the lowest, preferring those without side reactions. Each saddle has a negative curvature in DFT, and was followed down on both sides. A lower path, or another reaction altogether, may exist.", "zero_point_terms": "They are harmonic, from the vibrations of 7 atoms at and around the reacting bonds, with all the others held. Each is for r²SCAN+rVV10's own states, and needn't suit a method whose value is between others.", "warnings": "The optimiser's points go through the program's interface for dynamics, which can warn of a trajectory's energy whenever the search jumps to an unrelated structure. A real change of electronic state at a given structure shows against its single point, and is then listed as a doubt."}, "known_errors": ["This sort of step hasn't been checked against measurements. Where 17 of our saddles' energies from the gas were set against experiments, mostly for small molecules on silicon and metals, r²SCAN+rVV10 was off by 0.38 eV on average (70% of their mean size), and too low in 16. On the same structures the error was 0.30 eV (55%) in rev-vdW-DF2, 0.28 eV (51%) in RPBE.", "In 94 random steps of this kind, a second search with two to four times the tries found a path more than 0.1 eV lower, or one with no barrier, in 6, where barriers averaged 1.0 eV. Six slower ones hadn't ended, and neither search can find a mechanism that wasn't among its routes.", "On our structures, mostly of non-metals, VASP's single points repeated 133 of r²SCAN+rVV10's barriers to 0.008 eV on average (1% of their mean size), and 159 reaction energies to 0.012 eV (1%). A finer k-mesh moved such values by under 0.01 eV on average (under 1%), and by 0.17 eV at most.", "Energies are electronic ones, extrapolated to no smearing, with no zero-point, thermal or entropy terms and no spin–orbit coupling. They hold for this slab and coverage, and the slab's size wasn't varied for this case."], "reacting_bonds": {"site_and_mechanism": "the Al adatom takes a top Ga atom's place, and pushes it out onto the surface"}, "outcome": "Three saddles were found on the path.", "values": [{"quantity": "barrier", "definition": "The energy of saddle 2 less that of the surface before the step. It's the path's largest rise from a minimum to a later saddle.", "eV": {"r²SCAN+rVV10": 0.89, "HSE06-D3(BJ)": 0.9, "rev-vdW-DF2": 0.78, "RPBE": 0.81}, "agreement": "The slab's 3 methods with dispersion span 0.12 eV, or 13% of r²SCAN+rVV10's value.", "zero_point_term_to_add_eV": {"r²SCAN+rVV10": -0.01}}, {"quantity": "reverse barrier", "definition": "The energy of saddle 2 less that of intermediate 2. It's the largest such rise on the way back from the path's end. In HSE06-D3(BJ) and RPBE, another of the path's saddles or minima gives a larger value, which is the one given.", "eV": {"r²SCAN+rVV10": 1.48, "HSE06-D3(BJ)": 1.58, "rev-vdW-DF2": 1.37, "RPBE": 1.46}, "agreement": "The slab's 3 methods with dispersion span 0.21 eV, or 14% of r²SCAN+rVV10's value.", "zero_point_term_to_add_eV": {"r²SCAN+rVV10": -0.02}}, {"quantity": "reaction energy", "definition": "The energy of the path's end less that of the surface before the step. It's negative where the step releases energy. The product is the minimum in which this path ends, and may not be the lowest.", "eV": {"r²SCAN+rVV10": -0.57, "HSE06-D3(BJ)": -0.68, "rev-vdW-DF2": -0.59, "RPBE": -0.65}, "agreement": "The slab's 3 methods with dispersion agree on the sign, and span 0.11 eV, or 19% of r²SCAN+rVV10's value. RPBE, without dispersion, has the same sign as r²SCAN+rVV10.", "zero_point_term_to_add_eV": {"r²SCAN+rVV10": 0.01}}], "rate_constants": {"about": "log₁₀ of rates in s⁻¹ over one saddle at one site, by harmonic transition-state theory. Each takes its method's energies, and r²SCAN+rVV10's quantum vibrations of the atoms that the zero-point terms cover, with those under 50 cm⁻¹ raised to that. The spread is that of the methods with dispersion. It isn't the whole error, since tunnelling, other paths, anharmonic motion and the other atoms' entropy are left out. None is given where a barrier is too low for the theory, or from a molecule that the method binds by under 3kT. They haven't been checked against measurements, and aren't rates of growth or etching.", "tables": [{"of": "From the surface before the step over saddle 2.", "rates": [{"celsius": 400, "log10_per_second": {"r²SCAN+rVV10": 6.4, "HSE06-D3(BJ)": 6.3, "rev-vdW-DF2": 7.2, "RPBE": 7.0}, "spread_in_decades": 0.9}, {"celsius": 550, "log10_per_second": {"r²SCAN+rVV10": 7.6, "HSE06-D3(BJ)": 7.5, "rev-vdW-DF2": 8.3, "RPBE": 8.1}, "spread_in_decades": 0.8}, {"celsius": 700, "log10_per_second": {"r²SCAN+rVV10": 8.4, "HSE06-D3(BJ)": 8.4, "rev-vdW-DF2": 9.0, "RPBE": 8.8}, "spread_in_decades": 0.6}]}, {"of": "Backwards from intermediate 2 over saddle 2. In HSE06-D3(BJ) and RPBE another saddle or minimum gives a larger rise, so there the step is probably slower.", "rates": [{"celsius": 400, "log10_per_second": {"r²SCAN+rVV10": 1.8, "HSE06-D3(BJ)": 1.4, "rev-vdW-DF2": 2.6, "RPBE": 2.3}, "spread_in_decades": 1.2}, {"celsius": 550, "log10_per_second": {"r²SCAN+rVV10": 3.8, "HSE06-D3(BJ)": 3.5, "rev-vdW-DF2": 4.5, "RPBE": 4.2}, "spread_in_decades": 1.0}, {"celsius": 700, "log10_per_second": {"r²SCAN+rVV10": 5.2, "HSE06-D3(BJ)": 5.0, "rev-vdW-DF2": 5.8, "RPBE": 5.6}, "spread_in_decades": 0.8}]}]}, "notes": ["HSE06-D3(BJ)'s values are less sure, since the program warned of the path's end (dispersion reference change)."], "states": {"about": "All of these are r²SCAN+rVV10's, unless a key names another method. An atom's number is its place in the cell, and a bonded neighbour is any atom within about 1.3 times the sum of the covalent radii, which at a saddle can be a mere contact. Energies count from the surface before the step, with any arriving gas far away. An imaginary wavenumber is from DFT's curvature along a direction that the optimiser's model gave, so its size is a lower limit. Atoms' moments are Hirshfeld's. A slab's gap and edges are those of the whole thin slab at its k-points, surface states and underside included, so they aren't the material's own. Those points omit Γ, so they can overstate even the slab's gap, and serve only to compare states. The dipole is the whole cell's, and is positive where its positive end is on top.", "in_order": [{"state": "the surface before the step", "is": "a minimum", "energy_eV": 0.0, "bonded_neighbours_Å": {"Al73": "Ga4 2.62, As8 2.80, As7 2.80", "Ga4": "As16 2.48, As1 2.50, As2 2.50, Al73 2.62"}, "bader_charges_e": {"Al73": 0.8, "Ga4": 0.29}, "moments_muB": {"cell": 1.0, "Al73": 0.44, "Ga4": 0.14}, "gap_eV": {"r²SCAN+rVV10": 0.73, "HSE06-D3(BJ)": 0.93}, "band_edges_from_the_vacuum_eV": {"r²SCAN+rVV10": {"highest_filled": -4.46, "lowest_empty": -3.73}, "HSE06-D3(BJ)": {"highest_filled": -4.52, "lowest_empty": -3.59}}, "dipole_e_Å": -0.01}, {"state": "the path's start", "is": "a minimum", "energy_eV": 0.0}, {"state": "saddle 1", "is": "a saddle", "energy_eV": 0.22, "imaginary_wavenumber_per_cm": 67, "bonded_neighbours_Å": {"Al73": "Ga4 2.63, As8 2.70", "Ga4": "As16 2.45, As1 2.48, As2 2.50, Al73 2.63"}, "bader_charges_e": {"Al73": 0.68, "Ga4": 0.33}, "moments_muB": {"cell": 1.0, "Al73": 0.5, "Ga4": 0.18}, "gap_eV": {"r²SCAN+rVV10": 0.86, "HSE06-D3(BJ)": 1.11}, "dipole_e_Å": -0.02, "other_bonds_since_the_reactants": "As7–Al73 parted"}, {"state": "intermediate 1", "is": "a minimum", "energy_eV": 0.05, "other_bonds_since_the_reactants": "Ga5–Al73 formed, and As7–Al73 parted"}, {"state": "saddle 2", "is": "a saddle", "energy_eV": 0.89, "imaginary_wavenumber_per_cm": 101, "bonded_neighbours_Å": {"Al73": "As2 2.46, As16 2.52, Ga4 2.49", "Ga4": "As1 2.48, As16 3.08, Al73 2.49"}, "bader_charges_e": {"Al73": 1.42, "Ga4": 0.11}, "moments_muB": {"cell": 1.0, "Al73": 0.27, "Ga4": 0.18, "As2": 0.11}, "gap_eV": {"r²SCAN+rVV10": 0.53, "HSE06-D3(BJ)": 0.77}, "dipole_e_Å": -0.09, "other_bonds_since_the_reactants": "As2–Al73 and As16–Al73 formed, and As2–Ga4, Ga4–As16 and As7–Al73 parted"}, {"state": "intermediate 2", "is": "a minimum", "energy_eV": -0.59, "bonded_neighbours_Å": {"Al73": "As1 2.44, As2 2.44, As16 2.45, Ga4 2.86", "Ga4": "Ga6 2.81, As7 2.83, Al73 2.86"}, "bader_charges_e": {"Al73": 1.8, "Ga4": 0.22}, "moments_muB": {"cell": 1.0, "Ga4": 0.3, "Ga6": 0.18, "Al73": 0.17}, "gap_eV": {"r²SCAN+rVV10": 0.81, "HSE06-D3(BJ)": 1.04}, "dipole_e_Å": -0.01, "other_bonds_since_the_reactants": "As1–Al73, As2–Al73, Ga4–Ga6, Ga4–As7 and As16–Al73 formed, and As1–Ga4, As2–Ga4, Ga4–As16, As7–Al73 and As8–Al73 parted"}, {"state": "saddle 3", "is": "a saddle", "energy_eV": -0.43, "imaginary_wavenumber_per_cm": 39, "bonded_neighbours_Å": {"Al73": "As16 2.44, As2 2.47, As1 2.48, Ga4 2.76", "Ga4": "Al73 2.76, As7 2.80"}, "bader_charges_e": {"Al73": 1.76, "Ga4": 0.14}, "moments_muB": {"cell": 1.0, "Ga4": 0.47, "Al73": 0.24}, "gap_eV": {"r²SCAN+rVV10": 0.89, "HSE06-D3(BJ)": 1.16}, "dipole_e_Å": -0.01, "other_bonds_since_the_reactants": "As1–Al73, As2–Al73, Ga4–As7 and As16–Al73 formed, and As1–Ga4, As2–Ga4, Ga4–As16, As7–Al73 and As8–Al73 parted"}, {"state": "the path's end", "is": "a minimum", "energy_eV": -0.57, "bonded_neighbours_Å": {"Al73": "As16 2.45, As1 2.48, As2 2.48, Ga4 2.77", "Ga4": "Al73 2.77, As7 2.92, As8 2.93"}, "bader_charges_e": {"Al73": 1.75, "Ga4": 0.15}, "moments_muB": {"cell": 1.0, "Ga4": 0.42, "Al73": 0.22}, "gap_eV": {"r²SCAN+rVV10": 0.88, "HSE06-D3(BJ)": 1.11}, "dipole_e_Å": 0.01, "other_bonds_since_the_reactants": "As1–Al73, As2–Al73, Ga4–As7, Ga4–As8 and As16–Al73 formed, and As1–Ga4, As2–Ga4, Ga4–As16, As7–Al73 and As8–Al73 parted"}]}, "structures": {"about": "Positions in Å of the reacting groups and the atoms that hold them, with the vacuum along +z. The slab is periodic in its plane, so two bonded atoms may be printed a cell apart. The minima and saddles are r²SCAN+rVV10's.", "the path's start": "As1 0.05 1.24 15.54; As2 3.94 1.24 15.54; Ga4 2.00 2.78 15.29; As7 0.08 6.78 15.40; As8 3.91 6.78 15.41; As16 2.00 4.10 13.19; Al73 1.99 5.08 16.55", "saddle 1": "As1 0.07 1.25 15.55; As2 3.99 1.20 15.52; Ga4 2.03 2.73 15.22; As7 -0.02 6.75 15.48; As8 3.92 6.79 15.34; As16 1.98 4.11 13.20; Al73 3.16 4.59 16.69", "saddle 2": "As1 -0.16 1.06 15.57; As2 4.00 1.25 15.53; Ga4 0.74 3.34 15.94; As7 -0.03 6.77 15.48; As8 3.97 6.68 15.41; As16 2.00 4.13 13.23; Al73 3.16 3.56 15.39", "saddle 3": "As1 -0.01 1.20 15.52; As2 3.95 1.22 15.54; Ga4 0.89 4.55 16.82; As7 0.05 6.79 15.37; As8 4.00 6.76 15.48; As16 2.01 4.13 13.20; Al73 1.97 2.65 15.14", "the path's end": "As1 0.03 1.21 15.53; As2 3.97 1.21 15.53; Ga4 1.99 4.99 16.69; As7 0.06 6.78 15.42; As8 3.94 6.79 15.42; As16 2.00 4.12 13.21; Al73 2.00 2.67 15.18"}, "run_times": ["relaxations with the learned potential PET-MAD and D3(BJ), 6 runs (73 atoms): 20 to 67 s each on 8 vCPUs (AMD EPYC, Intel Xeon).", "r²SCAN+rVV10 relaxation in our DFT code, with the learned potential PET-MAD choosing the steps, 7 runs (73 atoms): 162 to 747 s each on 16 vCPUs (AMD EPYC, Intel Xeon).", "r²SCAN+rVV10 single point in our DFT code, with a search for lower electronic states, 23 runs (73 atoms): 126 to 1,163 s each on 16 vCPUs (AMD EPYC, Intel Xeon, Intel Xeon 6975P-C).", "search for the step's paths with the learned potential PET-MAD and D3(BJ), 2 runs (73 atoms): 2,110 to 4,265 s each on 16 vCPUs (AMD EPYC).", "r²SCAN+rVV10 search for saddles and their ends in our DFT code, with the learned potential PET-MAD choosing the steps, 2 runs (73 atoms): 25,418 to 26,772 s each on 16 vCPUs (AMD EPYC, Intel Xeon).", "rev-vdW-DF2 single point in our DFT code, with a search for lower electronic states, 2 runs (73 atoms): 123 to 179 s each on 16 vCPUs (AMD EPYC).", "RPBE single point in our DFT code, with a search for lower electronic states, 2 runs (73 atoms): 137 to 334 s each on 16 vCPUs (AMD EPYC, Intel Xeon).", "HSE06-D3(BJ) single point in our DFT code, with a search for lower electronic states (73 atoms): 590 s on 32 vCPUs (Intel Xeon).", "rev-vdW-DF2 single points on 5 structures in our DFT code, with a search for lower electronic states (73 atoms): 1,191 s on 16 vCPUs (Intel Xeon).", "RPBE single points on 5 structures in our DFT code, with a search for lower electronic states (73 atoms): 662 s on 16 vCPUs (AMD EPYC).", "HSE06-D3(BJ) single points on 5 structures in our DFT code, with a search for lower electronic states (73 atoms): 3,259 s on 32 vCPUs (Intel Xeon).", "r²SCAN+rVV10 force constants by finite differences in our DFT code, 13 runs (73 atoms): 957 to 3,677 s each on 16 vCPUs (AMD EPYC, Intel Xeon).", "HSE06-D3(BJ) single point in our DFT code, with a search for lower electronic states (73 atoms): 23 s on one H200.", "rev-vdW-DF2 single points on 6 structures in our DFT code, with a search for lower electronic states (73 atoms): 2,341 s on 16 vCPUs (Intel Xeon).", "RPBE single points on 6 structures in our DFT code, with a search for lower electronic states (73 atoms): 1,772 s on 16 vCPUs (Intel Xeon).", "HSE06-D3(BJ) single points on 6 structures in our DFT code, with a search for lower electronic states (73 atoms): 165 s on one H100."]}